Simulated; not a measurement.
{"material": "amorphous La₅₀Nb₃₇Ba₁₃ oxide", "nominal_atomic_percent": {"Ba": 4.63, "La": 17.83, "Nb": 13.19, "O": 64.35}, "how_its_cells_were_made": "The learned potential PET-MAD-S 1.6 cooled 6 melts of about 99 atoms (starting temperature 3900 to 4400 K) at 86 to 98 K/ps, with its pressure corrected to DFT's, to 45% of their starting temperature, and then to 300 K in a few ps. VASP, in r²SCAN+rVV10 without spin, then relaxed each glass's atoms and volume at 0 K. Springs kept the hot anions from pairing. So fast a quench leaves more disorder than a real glass has, and the composition may really crystallise or unmix.", "cells": 6, "density": {"method": "The volume that VASP's r²SCAN+rVV10 gave after the learned potential's quench.", "known_error": "It was 4% from the measured density (root mean square) in 45 oxide glasses and dense films.", "g_per_cm3": 5.58}, "thermal_conductivity": {"method": "Calculated by the harmonic theory of Allen and Feldman, in r²SCAN+rVV10 without spin, by our plane-wave PAW DFT code. That relaxed each cell's atoms again at its volume, to 0.003 eV/Å, and found its force constants by perturbation theory, at 500 eV and Γ. They were interpolated to 4×4×4 wavevectors, with the long-ranged forces of the Born charges. A mode's diffusivity sums its couplings to the others by the heat flux, and we gave that sum's delta function a Gaussian's standard deviation of 0.88 to 0.94 meV, which is four spacings of the lower half of the modes. The modes have Bose–Einstein statistics, and the structure is frozen at every temperature. Anharmonicity, the long free paths of sound waves, any electrons' heat and a film's interfaces are left out.", "known_error": "It usually reads low, and it failed its check on films. For about 55 bulk oxide glasses at room temperature, it gave a median 0.8 of the measured value, and 0.65 to 1.1 for eight in ten. About a quarter of those were measured as diffusivities, which we multiplied by our own heat capacities. For 19 oxide and nitride films the median was 0.8 too, but that range was 0.5 to 1.6, and it predicted the changes between one laboratory's films no better than assuming none. In–Zn and In–Ga–Zn oxides read 0.45 to 0.75, and no oxide of Hf or Zr could be checked. Other temperatures are nearly unchecked, and the cold values can be much lower still, as Si₃N₄'s was at 100 K.", "numerical_tests": "In tests on three to fourteen oxide cells each, other k-points, a higher cutoff or HSE06 moved the value at 300 K by under 2%. Twice the atoms moved Al₂O₃'s by 2%, and SiO₂'s by −1 ± 8%. VASP's force constants, with our own sum, agreed within 3% in two cells.", "cautions": ["Some of these results are doubtful; see the notes after them."], "at_300_k_w_per_m_k": 0.645, "its_standard_error_over_the_cells": 0.01, "by_cell_at_300_k_w_per_m_k": {"1": 0.638, "2": 0.635, "3": 0.66, "4": 0.701, "5": 0.6, "6": 0.635}, "thermal_diffusivity_at_300_k_mm2_per_s": 0.31, "by_temperature_w_per_m_k": {"100 K": 0.364, "150 K": 0.474, "200 K": 0.552, "250 K": 0.606, "300 K": 0.645, "400 K": 0.693, "500 K": 0.72, "600 K": 0.736}, "notes_on_the_results": {"cautions": ["In cells 1, 2, 3, 4 and 5, some interpolated modes away from Γ are imaginary, and are left out."]}}, "minimum_thermal_conductivity": {"method": "Cahill and Pohl's formula, for comparison, with the speeds of sound from Voigt's averages of VASP's r²SCAN+rVV10 elastic constants. For those a learned potential proposed how the ions follow a strain.", "known_error": "For about 75 oxides and nitrides, the value at 300 K was a median 1.0 times the measured one, and 0.7 to 1.6 for eight in ten. Such cells' Young's moduli average about a fifth under the measured ones, so the speeds are probably a tenth low.", "longitudinal_and_transverse_speeds_km_per_s": [4.19, 2.05], "at_300_k_w_per_m_k": 0.68, "at_high_temperature_w_per_m_k": 0.73}, "thermodynamics": {"method": "Our harmonic sums over the same r²SCAN+rVV10 modes of our DFT code, at constant volume.", "known_error": "They weren't checked against measurements. They leave out anharmonicity, expansion, the glass transition and the configurational entropy.", "heat_capacity_j_per_g_k": {"100 K": 0.183, "150 K": 0.256, "200 K": 0.309, "250 K": 0.346, "300 K": 0.372, "400 K": 0.406, "500 K": 0.424, "600 K": 0.435}, "vibrational_entropy_at_300_k_j_per_k_and_mole_of_atoms": 24.1, "zero_point_energy_mev_per_atom": 58.7}, "vibrations": {"method": "Our sums over the same harmonic r²SCAN+rVV10 modes and Allen–Feldman diffusivities of our DFT code, with the cells pooled. A participation ratio is 1 where all atoms share a mode's energy equally.", "known_error": "They weren't checked against measurements. In four cells of various glasses, VASP's wavenumbers agreed within about 5 cm⁻¹ (root mean square). So small a cell describes the lowest band poorly, and overstates a localised mode's participation ratio.", "columns": ["per cent of the modes", "their mean diffusivity in mm²/s", "per cent of the conductivity at 300 K", "their mean participation ratio at Γ", "per cent of the infrared intensity at Γ, by the Born charges of every cell"], "by_wavenumber_per_cm": {"0 to 50": [3.5, 0.713, 9.9, 0.19, 0.3], "50 to 100": [11.4, 0.428, 19.3, 0.25, 1.6], "100 to 150": [11.5, 0.341, 15.3, 0.32, 4.4], "150 to 200": [10.7, 0.266, 10.8, 0.4, 7.8], "200 to 250": [9.1, 0.221, 7.4, 0.4, 7.7], "250 to 300": [8.6, 0.224, 6.7, 0.35, 9.6], "300 to 350": [8.0, 0.264, 6.9, 0.34, 12.1], "350 to 400": [7.5, 0.27, 6.3, 0.33, 9.3], "400 to 450": [5.6, 0.28, 4.5, 0.27, 5.8], "450 to 500": [4.5, 0.259, 3.1, 0.23, 4.4], "500 to 550": [3.4, 0.223, 1.9, 0.18, 7.0], "550 to 600": [3.4, 0.27, 2.1, 0.18, 8.5], "600 to 650": [2.8, 0.331, 1.9, 0.2, 8.2], "650 to 700": [2.8, 0.382, 1.9, 0.22, 6.9], "700 to 750": [2.4, 0.35, 1.3, 0.19, 3.1], "750 to 800": [2.6, 0.14, 0.5, 0.1, 2.0], "800 to 850": [1.9, 0.069, 0.2, 0.06, 1.2], "850 to 900": [0.3, 0.019, 0.0, 0.04, 0.2]}}, "dielectric_response": {"method": "Perturbation theory in r²SCAN+rVV10 by our DFT code, on a shifted 2×2×2 mesh, with the ions' part from the harmonic modes at Γ. One soft mode can dominate that part in a cell, so these are medians over every cell.", "known_error": "These weren't themselves checked against measurements. In 356 oxide cells both constants were a median 2% above those of a method in VASP, whose static constant erred by about 25% against measured oxides. That one was 1.6 to 1.8 times too high for five of nine films with much La or Zr, and only 0.4 to 0.6 of the four highest measured constants, those of Nb₂O₅, SrTa₂O₆, LaLuO₃ and a bismuth borate.", "electronic_dielectric_constant": 4.08, "static_dielectric_constant": 21.6, "mean_born_charges_e": {"Ba": 2.84, "La": 4.18, "Nb": 5.19, "O": -2.42}}, "run_times": ["r²SCAN+rVV10 relaxation, perturbation theory with a field and Allen–Feldman sums in our DFT code, 6 runs (96 to 101 atoms): 675 to 976 s each on 16 vCPUs (AMD EPYC)."]}